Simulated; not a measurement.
{"formula": "BaAgAs", "space_group": "P-6m2", "property": "second-order optical susceptibility", "method": {"name": "r²SCAN perturbation theory to third order, for the electrons at low frequency with the ions held, on the structure from r²SCAN+rVV10", "program": "The DFT code, with our own scripts for the figures over directions", "known_error": "The error of these figures isn't known, since our tests against measurement counted no such run."}, "notes": ["The response has local fields but no excitons, and keeps r²SCAN's own gap, which is about 0.2 eV on its k-mesh, though a mesh can miss the band edges.", "A direction in square brackets is a lattice vector's."], "caution": "Some of these results are doubtful; see the notes after them.", "structure": {"cell": {"a": 4.594, "c": 13.46}, "sites": [["Ba", "1a", 0, 0, 0], ["Ba", "2g", 0, 0, 0.3342], ["Ag", "1d", "1/3", "2/3", 0.5], ["Ag", "2i", "2/3", "1/3", 0.1669], ["As", "1f", "2/3", "1/3", 0.5], ["As", "2h", "1/3", "2/3", 0.1696]], "relaxed_in": "r²SCAN+rVV10", "starting_structure": "a calculated one from the Alexandria database"}, "values": {"powder_d_pm_per_V": null, "largest_d_with_pump_and_harmonic_polarised_alike_pm_per_V": null}, "ground_state": {"method": "r²SCAN+rVV10", "program": "dft", "energy_above_hull_meV_per_atom": 9, "magnetic_order": "none"}, "notes_on_the_results": {"notes": ["This run failed a check, so its figures are only in these notes, as calculated, and aren't given as values. In r²SCAN+rVV10 the gap is only 0.20 eV, under our limit of 0.3 eV, below which a response of third order may be far off. In r²SCAN+rVV10 the least direct gap is only 0.37 eV, under our limit of 0.7 eV, below which a response of third order depends strongly on the gap, and may not be converged.", "d = χ⁽²⁾/2 in pm/V, with x along a and z along c: d₂₂ = −90.8, and symmetry gives the rest.", "Kurtz and Perry's root mean square over orientations, as for a powder, is 62.6 pm/V. With the pump and its harmonic polarised alike, d reaches 90.8 pm/V, along [1 −1 0].", "The electrons' refractive index at low frequency is 3.854 for light polarised across c and 2.870 along it. Miller's ratio, the powder's d over the cube of the mean susceptibility of 11.6, is 0.040 pm/V. The run bounds its own numerical error at 0.14 pm/V in an entry of d.", "The remaining notes are on the crystal's structure and ground state.", "The crystal lies 9 meV per atom above another structure of this formula, a measured one (COD 7209304) in space group P6_3/mmc.", "In r²SCAN+rVV10, a gap as narrow as this crystal's is often half the real one, or less."]}, "run_times": {"this_property": ["r²SCAN DFPT Raman tensors and χ⁽²⁾ with their ground state (9 atoms, 50 k-points, 484-point k-mesh for the density and further k-points of its own for the field's response): 36 min on 16 vCPUs (Intel Xeon)."]}}